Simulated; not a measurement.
{"formula": "KLiMn(CO3)(PO4)", "space_group": "P2_1", "property": "orbital make-up of the electronic states", "method": {"name": "r²SCAN+U (U = 1.7 eV on Mn), with Löwdin's projections of the states", "program": "our DFT code", "known_error": "In our tests on eleven compounds of Cr to Ni, VASP's U, which acts on other orbitals than our DFT code's, gave the d states 1 to 9 points more of the valence edge, in one made the lowest empty state another band's, and moved the d states' centre up by up to 0.4 eV and the anion's p down by up to 0.6 in the five where those were compared, while another choice of orbitals often changes a share by 10 to 60% of itself."}, "notes": ["Our DFT code projects the states on free atoms' orbitals, made orthogonal by Löwdin's method, and our own script averages over energy, so counts and shares are approximate.", "A shell's centre is the mean energy of the middle 80% of its filled states, over all its element's atoms, and its marks are the means around their 10% and 90% points. Its count includes its share of the bonds, so a formally empty shell has one too.", "What a shell has below the lowest energy that is counted, as in the 2s bands of N, O and F, is left out, so its count can be short.", "Energies are from the valence-band top, and states are counted down to −12 eV, or −17 for K 3p. A shell may have gaps between its marks, so its centre is a mean and needn't be a level. Weight in a distant band can pull a mark far out, and the centre too.", "The U lowers the filled states of the shell that it acts on and raises the empty ones, so these figures depend on its size.", "The shares of the highest filled and the lowest empty state are means over any states that are degenerate with them. Those within 0.3 eV can differ, since a flatter band nearby can outweigh that state.", "The rest of the states lies in shells that aren't named, such as most elements' outer s, or in no orbital, as between the atoms. Most metals' empty p shells aren't projected on, so their neighbours' counts and shares take in part of that weight.", "The remaining notes are on the crystal's structure and ground state.", "In our tests on oxides, the gap in r²SCAN with a U missed measured ones by 0.5 eV on average, and was about as often too wide as too narrow.", "r²SCAN+U can choose the wrong magnetic order, or give one to a crystal that really has none."], "caution": "The crystal's structure or ground state is in some doubt; see the notes after the results.", "structure": {"cell": {"a": 5.064, "b": 6.146, "c": 10.355, "beta": 91.43}, "sites": [["K", "2a", 0.1984, 0, 0.2289], ["Li", "2a", 0.179, 0.5337, 0.0709], ["Mn", "2a", 0.2276, 0.0909, 0.632], ["C", "2a", 0.2641, 0.1768, 0.9031], ["P", "2a", 0.3183, 0.5956, 0.5589], ["O", "2a", 0.1065, 0.1012, 0.8097], ["O", "2a", 0.1427, 0.2399, 0.0039], ["O", "2a", 0.1645, 0.6006, 0.4323], ["O", "2a", 0.2601, 0.399, 0.6475], ["O", "2a", 0.26, 0.7865, 0.6513], ["O", "2a", 0.381, 0.0931, 0.4671], ["O", "2a", 0.4903, 0.6837, 0.1102]], "relaxed_in": "r²SCAN+U (U = 1.7 eV on Mn)", "starting_structure": "a calculated one from the Alexandria database"}, "values": {"filled_shells": {"K 3p": {"electrons_per_atom": 6.0, "centre_eV": -11.62, "lower_mark_eV": -11.7, "upper_mark_eV": -11.6}, "Mn 3d": {"electrons_per_atom": 4.9, "centre_eV": -3.23, "lower_mark_eV": -6.1, "upper_mark_eV": -0.7}, "C 2p": {"electrons_per_atom": 1.4, "centre_eV": -5.93, "lower_mark_eV": -6.7, "upper_mark_eV": -5.1}, "P 3p": {"electrons_per_atom": 1.0, "centre_eV": -5.3, "lower_mark_eV": -6.4, "upper_mark_eV": -2.6}, "O 2p": {"electrons_per_atom": 5.0, "centre_eV": -3.13, "lower_mark_eV": -6.9, "upper_mark_eV": -0.7}}, "shares_within_0.3_eV_of_the_valence_band_top_percent": {"O 2p": 79, "Mn 3d": 18, "the rest": 3}, "shares_within_0.3_eV_of_the_conduction_band_bottom_percent": {"Mn 3d": 59, "O 2p": 30, "P 3p": 2, "the rest": 10}, "shares_of_the_highest_filled_state_percent": {"O 2p": 70, "Mn 3d": 26, "the rest": 4}, "shares_of_the_lowest_empty_state_percent": {"Mn 3d": 60, "O 2p": 27, "P 3p": 2, "the rest": 10}}, "ground_state": {"method": "r²SCAN+U", "program": "our DFT code", "energy_above_hull_meV_per_atom": 14, "magnetic_order": "antiferromagnetic"}, "notes_on_the_results": {"notes": ["The highest energy at which K 3p holds most of the states is −11.56 eV, and the next band begins 2.65 eV above that.", "The remaining notes are on the crystal's structure and ground state.", "The electrons with a U may settle in several states, and this is the lowest that a search found in this cell."]}, "run_times": {"this_property": ["Our DFT code, r²SCAN+U single point with density of states (48 atoms, 36 k-points, 324-point k-mesh for the density of states, spin-polarised): 5.8 min on 16 vCPUs (AMD EPYC)."]}}